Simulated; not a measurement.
{"formula": "NpOI", "space_group": "P4/nmm", "property": "Bader charges", "method": {"name": "r²SCAN+rVV10, with Bader's analysis of the density", "program": "our DFT code", "known_error": "In our tests on over 100 crystals, our DFT code's and VASP's mean charges of an element differed by 0.01 e in the median, and by about 0.3 e at most, in perchlorates, where our DFT code's match a calculation with all the electrons."}, "notes": ["A Bader charge is not an oxidation state: in a salt it's usually smaller, and in an alloy it also counts how the atoms share the space.", "Our own script averages the atoms' charges, and gives any maximum of the density on a bond between two like atoms of a non-metal or metalloid to those atoms.", "The values leave out spin–orbit coupling.", "The remaining notes are on the crystal's structure and ground state.", "A partly filled 5f shell has several states in r²SCAN, and a calculation can end in one that is up to 0.1 eV per atom above the lowest, with another gap and another ranking of the magnetic orders.", "The ground state's moments on neptunium are the spins alone, without the orbital moments that spin–orbit coupling brings. The real moments on neptunium, and their order, may be quite different, or they may vanish.", "r²SCAN puts the filled 5f levels of neptunium too high and the empty ones too low, so the real gap may be much wider than r²SCAN's, as it was by 1.5 to 2 eV in our tests of three dioxides.", "With spin–orbit coupling a gap in r²SCAN+rVV10 is usually too narrow, so it needn't be nearer the real one than the gap without.", "r²SCAN+rVV10 can choose the wrong magnetic order, or give one to a crystal that really has none."], "caution": "The crystal's structure or ground state is in some doubt; see the notes after the results.", "values": {"mean_charges_e": {"Np": 2.02, "O": -1.35, "I": -0.68}, "mean_basin_volumes_Å3": {"Np": 19.9, "O": 11.9, "I": 42.4}}, "structure": {"origin_choice": 2, "cell": {"a": 4.08, "c": 8.918}, "sites": [["Np", "2c", 0.25, 0.25, 0.127], ["O", "2a", 0.75, 0.25, 0], ["I", "2c", 0.25, 0.25, 0.6717]], "relaxed_in": "r²SCAN+rVV10", "starting_structure": "a measured one from the Crystallography Open Database"}, "ground_state": {"method": "r²SCAN+rVV10", "program": "our DFT code", "energy_above_hull_meV_per_atom": 0, "magnetic_order": "antiferromagnetic", "kind_of_order_is_decided_in_this_method": false}, "notes_on_the_results": {"notes": ["The remaining notes are on the crystal's structure and ground state.", "The magnetic order is undecided, since the states that were compared may fill their orbitals differently.", "In rougher runs, whose k-points may differ, another magnetic order has nearly the lowest one's energy, and a gap in r²SCAN+rVV10 that is about 0.3 eV narrower. Relaxing the crystal in its magnetic order failed or led to another order, so its structure is not its own minimum.", "An earlier run with moments ended about 11 meV per atom below the ground state that is given, in a state of the electrons that the final runs didn't find again. So the crystal's energy is probably too high by about that, and the differences between its magnetic orders are in doubt."]}, "run_times": {"this_property": ["Our DFT code, r²SCAN+rVV10 single point with Bader charges (12 atoms, 126 k-points, spin-polarised): 70 s on 16 vCPUs (AMD EPYC)."]}}